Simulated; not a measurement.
{"formula": "Ca2CrRuO6", "space_group": "P2_1/c", "property": "electronic permittivity and Born charges", "method": {"name": "HSE06 perturbation theory, with the ions held, on the structure from r²SCAN+U (U = 1 eV on Cr), in its magnetic order", "program": "dft", "known_error": "In our tests of HSE06 on 15 magnetic insulators, beside four in which it gave no value or didn't finish, the electronic permittivity was typically 6% from the measured one, and no crystal's mean error was much over 10%, except in two compounds of Eu, whose values were 20 and 51% too high, but no tested crystal had a moment on a 4d or 5d metal."}, "notes": ["The indices and the reflectance, at normal incidence, hold well below the gap and above the vibrations, and the polarisability is by Clausius and Mossotti's relation. A single permittivity is a mean over directions, and the single index and the reflectance follow from the mean electronic permittivity. The principal indices are listed lowest first, and the birefringence is their spread.", "Tensors have x along a and y in the plane of a and b, and a Born tensor is that of the atom at its site's listed position, with a row for each direction of the field. An element's sites are numbered in the structure's order.", "The structure's stability wasn't tested in HSE06.", "The remaining notes are on the crystal's structure and ground state.", "r²SCAN+U can choose the wrong magnetic order, or give one to a crystal that really has none."], "caution": "Some of these results are doubtful; see the notes after them.", "values": {"electronic_permittivity": 6.32, "refractive_index": 2.51, "principal_refractive_indices": [2.497, 2.516, 2.531], "birefringence": 0.033, "reflectance_below_the_gap": 0.186, "electronic_polarisability_Å3_per_formula_unit": 16.9, "electronic_permittivity_tensor": [[6.25, 0, 0.03], [0, 6.41, 0], [0.03, 0, 6.32]], "born_charges_e": [{"site": "Ca", "mean": 2.45, "tensor": [[2.47, 0.14, 0.13], [0.24, 2.45, 0.07], [-0.08, 0.2, 2.44]]}, {"site": "Cr", "mean": 4.37, "tensor": [[4.28, 0.3, -0.36], [-0.23, 4.45, 0.01], [0.32, 0.05, 4.38]]}, {"site": "Ru", "mean": 7.16, "tensor": [[7.12, 0.74, 0.92], [-0.55, 7.19, -0.02], [-0.8, -0.22, 7.16]]}, {"site": "O1", "mean": -2.73, "tensor": [[-3.47, 1.41, -0.31], [1.7, -3.05, 0.23], [-0.15, 0.01, -1.67]]}, {"site": "O2", "mean": -2.75, "tensor": [[-2.91, -1.73, -0.3], [-1.48, -3.67, -0.43], [-0.09, -0.21, -1.66]]}, {"site": "O3", "mean": -2.74, "tensor": [[-1.8, -0.03, 0.2], [0.14, -1.54, 0.08], [0.56, 0.24, -4.88]]}]}, "structure": {"cell": {"a": 5.335, "b": 5.446, "c": 9.281, "beta": 125.05}, "sites": [["Ca", "4e", 0.2384, 0.0493, 0.7493], ["Cr", "2a", 0, 0, 0], ["Ru", "2d", 0.5, 0, 0.5], ["O", "4e", 0.1632, 0.2055, 0.4578], ["O", "4e", 0.2534, 0.7079, 0.4567], ["O", "4e", 0.3333, 0.0201, 0.2508]], "relaxed_in": "r²SCAN+U (U = 1 eV on Cr)", "starting_structure": "a calculated one from the Alexandria database"}, "ground_state": {"method": "r²SCAN+U", "program": "dft", "energy_above_hull_meV_per_atom": 0, "magnetic_order": "ferrimagnetic"}, "notes_on_the_results": {"notes": ["Where the gap without exact exchange is narrow or closed, as it is here, HSE06's electronic permittivity can be far off.", "The remaining notes are on the crystal's structure and ground state.", "The crystal has moments on Ru, which has no U, and in our tests on such compounds the gap in r²SCAN+U was typically a third of HSE06's.", "The ground state leaves out spin–orbit coupling, which is strong on Ru, and can change or remove the moments, and with them the order and any gap."]}, "run_times": {"this_property": ["HSE06 single point (20 atoms, 36 k-points, spin-polarised): 38 s on 16 vCPUs (Intel Xeon).", "HSE06 DFPT permittivity and Born charges with their ground state (20 atoms, 36 k-points, further k-points of its own for the field's response, spin-polarised): 5.8 min on 32 vCPUs (AMD EPYC).", "Together these used 3.2 vCPU-hours."]}}